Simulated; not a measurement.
{"formula": "H3B3O6", "space_group": "Pnma", "property": "lattice thermal conductivity", "of": {"temperature_K": 600}, "method": {"name": "the phonons' Boltzmann equation by relaxation times, with three-phonon and isotope scattering, and wave-like tunnelling between branches, on forces from r²SCAN+rVV10", "program": "The DFT code and phono3py 4.13, with our own scripts for the force constants", "known_error": "In our tests near 300 K, some in PBEsol, crystals that were too anharmonic for this method or had imaginary modes came out at 0.3 to 4 times the measured value."}, "notes": ["Hydrogen's zero-point motion is large, and its effect on the force constants is left out. An element's sites are numbered in the order in which the structure lists them.", "Wavevectors q are in the reciprocal axes of the conventional cell.", "The remaining notes are on the crystal's structure and ground state.", "A real form can lie above another if it is made at high pressure or temperature. DFT can also misrank two forms, as r²SCAN puts rutile above anatase, and hcp Co above bcc.", "In a crystal of molecules, the gap in r²SCAN+rVV10 was typically 35 to 45% narrower than by G₀W₀ in our tests."], "caution": "Some of these results are doubtful; see the notes after them.", "structure": {"cell": {"a": 9.691, "b": 5.829, "c": 7.912}, "sites": [["H", "4c", 0.0403, 0.25, 0.2003], ["H", "4c", 0.2049, 0.25, -0.0155], ["H", "4c", 0.4675, 0.25, 0.0265], ["B", "4c", 0.1729, 0.25, 0.4985], ["B", "4c", 0.2934, 0.25, 0.7602], ["B", "4c", 0.4181, 0.25, 0.502], ["O", "4c", 0.0432, 0.25, 0.0752], ["O", "4c", 0.0535, 0.25, 0.4083], ["O", "4c", 0.1715, 0.25, 0.6718], ["O", "4c", 0.2964, 0.25, 0.4108], ["O", "4c", 0.2973, 0.25, 0.9323], ["O", "4c", 0.4159, 0.25, 0.6751]], "relaxed_in": "r²SCAN+rVV10", "starting_structure": "a measured one from the Crystallography Open Database"}, "values": {"conductivity_W_per_m_K": null}, "ground_state": {"method": "r²SCAN+rVV10", "program": "dft", "energy_above_hull_meV_per_atom": 18, "magnetic_order": "none"}, "notes_on_the_results": {"notes": ["The conductivity isn't settled, since the fitted force constants give imaginary phonons, among them one of 17i cm⁻¹ at Γ, moving the atoms mostly along b, with 84% of its kinetic energy on O (41% on O6 and 38% on O1) and 15% on B (10% on B3), so the crystal may be unstable at 0 K in this method, though the error from the fit or the k-points can be as large in a soft mode.", "With the imaginary modes simply left out, phono3py gives 1.3 W/(m K) at 600 K, as a mean over directions, with principal values from 0.68 to 1.7. That is by relaxation times and tunnelling, and without four-phonon scattering. It may be far off, and counts as no value. In our test in DFT, five real crystals with modes of up to 110i cm⁻¹ came out at 0.3 to 1.9 times their measured conductivities.", "Its harmonic spectrum, by frozen waves, leaves it unsettled whether any mode is imaginary. The lowest came out at 14i cm⁻¹ at q = (1/3, 0, 0).", "The remaining notes are on the crystal's structure and ground state.", "Its volume ends 8% smaller and its cell's b ends 7% shorter than in the measured structure from which it began. The calculation leaves out thermal and zero-point expansion.", "The crystal lies 18 meV per atom above another structure of this formula, a measured one (COD 9016135) in space group P2_1/c, whose strongest bonds, judged by their lengths, form chains."]}, "run_times": {"this_property": ["Drawing of randomly displaced supercells: 4 s on 4 vCPUs (Intel Xeon).", "r²SCAN+rVV10 single point, 40 runs: from 7 s (144 atoms, 3 k-points) to 58 s (240 atoms, 6 k-points) on 16 vCPUs, summing to 14 min.", "r²SCAN DFPT permittivity and Born charges with their ground state (48 atoms, 24 k-points, further k-points of its own for the field's response): 30 s on 16 vCPUs (Intel Xeon).", "phono3py, harmonic phonons, after a fit of force constants to given forces (48 atoms, 105 q-points): 4.7 min on 16 vCPUs (AMD EPYC).", "phono3py, phonon Boltzmann transport by relaxation times with three-phonon scattering, after a fit of force constants to given forces (48 atoms, 105 q-points): 11 min on 16 vCPUs (AMD EPYC).", "Together these used 8.2 vCPU-hours."]}}